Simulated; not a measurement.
{"formula": "BaCu2SiS4", "space_group": "I222", "property": "phonon spectrum", "method": {"name": "harmonic phonons by finite displacements in r²SCAN", "program": "Our DFT code for the forces and phonopy 4.13 for the interpolation, with our own scripts for the force constants and sums", "known_error": "In our tests of r²SCAN, 11 of 136 crystals with a measured structure had an imaginary mode, and in 7 crystals whose lowest mode was at 20i to 73i cm⁻¹, VASP's lay within 9 cm⁻¹ of it."}, "notes": ["The force constants are from frozen waves at 5 distinct wavevectors, on a superlattice that is at least 12 Å across.", "The LO–TO splitting is from Born charges and ε∞ found by perturbation theory in our DFT code with r²SCAN.", "The optical frequencies at Γ are without the shift of the longitudinal modes.", "The zone's boundary is listed only where a wave doubles the cell.", "The dispersion's lines are in the reciprocal axes of the conventional cell, and run from Γ up to the wave that doubles the primitive cell. A point with * is interpolated, which is least sure for the lowest branches, and can make a real mode imaginary. At ζ = 0 the longitudinal modes have their shift for that direction.", "A negative frequency is an imaginary one.", "Wavevectors q are in the reciprocal axes of the conventional cell.", "The remaining notes are on the crystal's structure and ground state.", "r²SCAN puts Cu's and Ag's filled d levels too high, so such a compound's gap is typically 0.6 to 1.1 eV too narrow, and can close."], "caution": "Some of these results are doubtful; see the notes after them.", "structure": {"cell": {"a": 6.107, "b": 7.279, "c": 8.046}, "sites": [["Ba", "2a", 0, 0, 0], ["Cu", "4j", 0, 0.5, 0.1627], ["Si", "2c", 0, 0, 0.5], ["S", "8k", 0.2029, 0.1678, 0.6554]], "relaxed_in": "r²SCAN", "starting_structure": "a calculated one, made by putting other elements into a structure from the Materials Project or the Crystallography Open Database and relaxing it with the learned potential PET-OMat"}, "values": {"has_imaginary_modes": true, "most_imaginary_frequency_cm-1": -32, "most_imaginary_at": "q = (0, 0, 1)", "highest_frequency_cm-1": 526, "optical_frequencies_at_gamma_cm-1": [14, 42, 54, 69, 73, 107, 125, 150, 164, 188, 205, 226, 250, 284, 296, 353, 361, 380, 493, 502, 502], "highest_longitudinal_frequency_at_gamma_cm-1": 526, "frequencies_at_zone_boundary_cm-1": {"q = (0, 0, 1)": [-32, 38, 46, 67, 71, 86, 88, 101, 108, 133, 152, 155, 182, 219, 227, 228, 269, 311, 355, 358, 383, 496, 516, 524], "q = (1/2, 0, 1/2)": [11, 30, 50, 66, 70, 82, 93, 102, 110, 113, 126, 164, 170, 203, 203, 259, 304, 306, 345, 355, 385, 502, 512, 520], "q = (0, 1/2, 1/2)": [16, 30, 52, 52, 60, 68, 72, 105, 112, 121, 152, 159, 186, 208, 226, 243, 278, 304, 353, 360, 383, 498, 503, 523], "q = (1/2, 1/2, 0)": [20, 30, 46, 60, 61, 76, 82, 102, 113, 128, 129, 161, 167, 204, 207, 256, 302, 308, 344, 355, 384, 505, 513, 513]}, "dispersion_cm-1": {"(ζ, 0, 0)": {"ζ = 0": [0, 0, 0, 26, 42, 58, 69, 73, 107, 125, 150, 173, 188, 205, 227, 250, 284, 296, 358, 361, 380, 501, 502, 525], "ζ = 1/4*": [20, 29, 35, 52, 53, 65, 80, 82, 110, 123, 138, 169, 178, 204, 209, 255, 293, 301, 355, 359, 382, 505, 506, 521], "ζ = 1/2*": [-17, 34, 58, 60, 68, 72, 80, 102, 111, 121, 132, 161, 170, 198, 210, 254, 305, 306, 344, 356, 386, 511, 512, 513], "ζ = 3/4*": [-33, 38, 50, 71, 76, 78, 83, 88, 109, 129, 147, 154, 173, 214, 222, 245, 283, 311, 351, 352, 386, 501, 515, 520], "ζ = 1": [-32, 38, 46, 67, 71, 86, 88, 101, 108, 133, 152, 155, 182, 219, 227, 228, 269, 311, 355, 358, 383, 496, 516, 524]}, "(0, ζ, 0)": {"ζ = 0": [0, 0, 0, 14, 54, 56, 69, 88, 107, 125, 160, 164, 193, 205, 226, 250, 284, 296, 353, 364, 380, 493, 501, 523], "ζ = 1/4*": [-20, 26, 32, 38, 56, 59, 72, 89, 108, 126, 157, 162, 190, 208, 226, 247, 282, 298, 353, 362, 381, 494, 505, 521], "ζ = 1/2*": [-8, 26, 42, 56, 63, 79, 81, 90, 109, 129, 151, 158, 186, 213, 226, 239, 276, 304, 354, 359, 382, 495, 512, 518], "ζ = 3/4*": [-23, 28, 47, 65, 69, 85, 87, 97, 109, 132, 152, 154, 183, 217, 226, 232, 271, 309, 355, 357, 383, 496, 516, 520], "ζ = 1": [-32, 38, 46, 67, 71, 86, 88, 101, 108, 133, 152, 155, 182, 219, 227, 228, 269, 311, 355, 358, 383, 496, 516, 524]}, "(0, 0, ζ)": {"ζ = 0": [0, 0, 0, 14, 42, 54, 70, 73, 107, 150, 151, 164, 188, 205, 226, 255, 292, 296, 353, 361, 380, 493, 502, 526], "ζ = 1/4*": [-24, 22, 34, 34, 47, 61, 73, 77, 108, 140, 150, 163, 187, 208, 225, 252, 286, 301, 353, 360, 381, 495, 505, 524], "ζ = 1/2*": [-30, 40, 45, 49, 55, 75, 87, 89, 108, 124, 150, 159, 186, 212, 225, 244, 280, 306, 354, 359, 382, 497, 510, 522], "ζ = 3/4*": [-32, 39, 48, 62, 65, 84, 91, 99, 108, 126, 153, 154, 183, 216, 226, 234, 273, 310, 354, 358, 383, 497, 514, 523], "ζ = 1": [-32, 38, 46, 67, 71, 86, 88, 101, 108, 133, 152, 155, 182, 219, 227, 228, 269, 311, 355, 358, 383, 496, 516, 524]}}, "density_of_states": {"bin_width_cm-1": 40, "percent_of_modes": [7, 16, 13, 9, 7, 8, 5, 8, 8, 4, 0, 0, 11, 2], "percent_imaginary": 2.1}, "mean_frequency_cm-1": null, "zero_point_energy_meV_per_atom": null, "vibrational_entropy_J_per_K_mol_atoms": null, "isochoric_heat_capacity_J_per_K_mol_atoms": null}, "ground_state": {"method": "r²SCAN", "program": "our DFT code", "energy_above_hull_meV_per_atom": 39, "magnetic_order": "none"}, "notes_on_the_results": {"notes": ["There are imaginary modes at 1 of the 5 wavevectors that were calculated. The lowest calculated mode is 32i cm⁻¹ at the zone-boundary point q = (0, 0, 1). It has 85% of its kinetic energy on Cu, and moves the atoms mostly along b. Cu moves furthest. So the crystal would distort at 0 K, unless zero-point motion prevents it. Heat can make such a structure stable, which harmonic phonons can't show.", "The sums over the modes don't count as values, since they need every mode to be real. With every imaginary mode, which is 2.1% of all, taken as a real one of the same size, the sums over the zone give a mean frequency of 211 cm⁻¹, a zero-point energy of 39.3 meV per atom, and at 298 K an entropy of 34.6 and a heat capacity of 22.2 J/(K·mol of atoms). The lowest gap in the spectrum runs from 260 to 269 cm⁻¹."]}, "run_times": {"this_property": ["Our DFT code, r²SCAN single point, 15 runs (8 atoms, 192 k-points): 18 to 32 s each on 4 vCPUs (AMD EPYC), summing to 6.9 min.", "Our DFT code, r²SCAN single point, 43 runs (16 atoms, 96 k-points): 12 to 18 s each on 16 vCPUs (AMD EPYC), summing to 10 min.", "Our DFT code, r²SCAN DFPT permittivity and Born charges with their ground state (8 atoms, 5×5×5 k-mesh, further k-points of its own for the field's response): 20 s on 16 vCPUs (AMD EPYC).", "phonopy, phonon spectrum and thermal properties from given force constants (8 atoms): 3 s on 4 vCPUs (AMD EPYC).", "phonopy, phonon density of states from given force constants (8 atoms): 2 s on 4 vCPUs (AMD EPYC).", "phonopy, phonon dispersion from given force constants (8 atoms): 2 s on 4 vCPUs (AMD EPYC).", "Together these used 3.4 vCPU-hours."]}}